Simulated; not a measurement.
{"formula": "Rb2ThSi3O9", "space_group": "P6_3/m", "property": "phonon spectrum", "method": {"name": "harmonic phonons by finite displacements in r²SCAN", "program": "The DFT code for the forces and phonopy 4.13 for the interpolation, with our own scripts for the force constants and sums", "known_error": "In our tests of r²SCAN on insulators without moments, the highest optical frequency at Γ, without any longitudinal shift, was typically 1.3% from the measured one (91 crystals) and the entropy at 298 K 1.2% (62), with nine in ten within about 6 and 4%, but one soft polar mode was 30% too low."}, "notes": ["The force constants are from frozen waves at 4 distinct wavevectors, on a superlattice that is at least 14 Å across.", "The LO–TO splitting is from Born charges and ε∞ found by perturbation theory with r²SCAN.", "The sums over the modes are given whether or not the crystal survives to each temperature, and leave out anharmonicity and thermal expansion.", "An instability between the calculated wavevectors could be missed, as could a weak one to a uniform strain.", "The Debye temperature is that of a Debye spectrum with the same mean frequency, and can lie far from the usual one, which rests on the sound waves.", "The dispersion's lines are in the reciprocal axes of the conventional cell, and run from Γ up to the wave that doubles the primitive cell. A point with * is interpolated, which is least sure for the lowest branches, and can make a real mode imaginary. At ζ = 0 the longitudinal modes have their shift for that direction.", "The vibrations are calculated without spin–orbit coupling, which can shift them with such heavy atoms.", "The remaining notes are on the crystal's structure and ground state.", "The gap in r²SCAN is typically 20 to 30% too narrow, by our tests."], "caution": "Some of these results are doubtful; see the notes after them.", "structure": {"cell": {"a": 7.312, "c": 10.644}, "sites": [["Rb", "4f", "1/3", "2/3", 0.0566], ["Th", "2b", 0, 0, 0], ["Si", "6h", 0.4013, 0.1316, 0.25], ["O", "6h", 0.4913, 0.3882, 0.25], ["O", "12i", 0.0288, 0.7548, 0.6224]], "relaxed_in": "r²SCAN", "starting_structure": "a measured one from the Crystallography Open Database"}, "values": {"has_imaginary_modes": null, "highest_frequency_cm-1": 1121, "optical_frequencies_at_gamma_cm-1": [52, 52, 54, 59, 66, 68, 68, 68, 76, 76, 79, 79, 84, 84, 101, 101, 110, 111, 111, 111, 115, 133, 133, 150, 150, 156, 156, 171, 171, 175, 179, 184, 201, 268, 268, 268, 268, 305, 308, 330, 334, 334, 341, 341, 341, 341, 351, 351, 351, 427, 427, 430, 430, 449, 472, 484, 484, 487, 487, 532, 554, 556, 563, 613, 614, 725, 725, 727, 727, 914, 914, 917, 917, 950, 950, 967, 967, 967, 975, 975, 997, 1012, 1012, 1013, 1013, 1028, 1121], "frequencies_at_zone_boundary_cm-1": {"M": [4, 39, 42, 48, 50, 52, 54, 63, 64, 65, 68, 68, 72, 75, 79, 84, 86, 91, 95, 98, 110, 118, 123, 126, 129, 153, 155, 157, 157, 162, 163, 163, 172, 176, 177, 191, 256, 258, 267, 270, 302, 308, 315, 322, 333, 338, 338, 346, 350, 357, 362, 394, 435, 436, 447, 448, 462, 467, 487, 487, 488, 507, 538, 544, 548, 549, 609, 609, 722, 724, 736, 741, 908, 913, 914, 950, 950, 964, 968, 970, 976, 978, 984, 999, 1004, 1015, 1020, 1030, 1067, 1093], "L": [39, 39, 46, 46, 54, 54, 58, 58, 64, 64, 68, 68, 72, 72, 81, 81, 88, 88, 102, 102, 111, 111, 129, 129, 138, 138, 149, 149, 153, 153, 164, 164, 178, 178, 189, 189, 258, 258, 268, 268, 309, 309, 315, 315, 337, 337, 342, 342, 351, 351, 379, 379, 433, 433, 448, 448, 462, 462, 488, 488, 502, 502, 541, 541, 549, 549, 609, 609, 723, 723, 736, 736, 913, 913, 923, 923, 950, 950, 972, 972, 976, 976, 999, 999, 1016, 1016, 1021, 1021, 1081, 1081], "A": [41, 41, 41, 41, 57, 57, 66, 66, 68, 68, 68, 68, 73, 73, 82, 82, 82, 82, 104, 104, 104, 104, 116, 116, 143, 143, 143, 143, 164, 164, 164, 164, 179, 179, 215, 215, 268, 268, 268, 268, 310, 310, 335, 335, 335, 335, 349, 349, 349, 349, 350, 350, 428, 428, 428, 428, 458, 458, 485, 485, 485, 485, 549, 549, 556, 556, 614, 614, 726, 726, 726, 726, 915, 915, 915, 915, 950, 950, 971, 971, 971, 971, 1011, 1011, 1013, 1013, 1013, 1013, 1112, 1112]}, "dispersion_cm-1": {"(ζ, 0, 0)": {"ζ = 0": [0, 0, 0, 52, 52, 54, 59, 65, 68, 68, 68, 76, 76, 79, 84, 84, 93, 101, 101, 110, 111, 111, 111, 115, 133, 133, 150, 150, 156, 156, 171, 175, 179, 184, 193, 201, 267, 268, 268, 274, 305, 307, 330, 334, 334, 341, 341, 341, 351, 351, 351, 365, 427, 427, 430, 449, 455, 472, 484, 484, 487, 487, 532, 554, 556, 563, 613, 614, 725, 727, 727, 753, 914, 914, 917, 950, 950, 954, 967, 967, 967, 975, 975, 997, 1012, 1012, 1013, 1028, 1071, 1121], "ζ = 1/4*": [30, 32, 36, 47, 52, 55, 58, 62, 63, 65, 66, 70, 73, 77, 82, 86, 86, 90, 99, 105, 112, 115, 122, 127, 128, 143, 143, 147, 161, 164, 166, 172, 175, 177, 186, 195, 263, 264, 268, 270, 307, 307, 320, 324, 335, 338, 341, 347, 351, 353, 356, 380, 430, 433, 441, 451, 458, 466, 485, 487, 488, 496, 532, 551, 553, 556, 610, 611, 724, 725, 730, 749, 911, 914, 915, 950, 950, 965, 965, 968, 969, 975, 979, 996, 1012, 1014, 1020, 1025, 1070, 1106], "ζ = 1/2": [4, 39, 42, 48, 50, 52, 54, 63, 64, 65, 68, 68, 72, 75, 79, 84, 86, 91, 95, 98, 110, 118, 123, 126, 129, 153, 155, 157, 157, 162, 163, 163, 172, 176, 177, 191, 256, 258, 267, 270, 302, 308, 315, 322, 333, 338, 338, 346, 350, 357, 362, 394, 435, 436, 447, 448, 462, 467, 487, 487, 488, 507, 538, 544, 548, 549, 609, 609, 722, 724, 736, 741, 908, 913, 914, 950, 950, 964, 968, 970, 976, 978, 984, 999, 1004, 1015, 1020, 1030, 1067, 1093]}, "(ζ, ζ, 0)": {"ζ = 0": [0, 0, 0, 52, 52, 54, 59, 65, 68, 68, 68, 76, 76, 79, 84, 84, 93, 101, 101, 110, 111, 111, 111, 115, 133, 133, 150, 150, 156, 156, 171, 175, 179, 184, 193, 201, 267, 268, 268, 274, 305, 307, 330, 334, 334, 341, 341, 341, 351, 351, 351, 365, 427, 427, 430, 449, 455, 472, 484, 484, 487, 487, 532, 554, 556, 563, 613, 614, 725, 727, 727, 753, 914, 914, 917, 950, 950, 954, 967, 967, 967, 975, 975, 997, 1012, 1012, 1013, 1028, 1071, 1121], "ζ = 1/3*": [34, 34, 48, 49, 49, 54, 54, 59, 61, 67, 68, 68, 69, 69, 74, 80, 80, 91, 103, 103, 120, 120, 122, 143, 144, 144, 145, 145, 149, 159, 166, 170, 170, 171, 183, 183, 256, 258, 267, 267, 307, 307, 315, 315, 329, 343, 343, 351, 352, 354, 354, 399, 443, 443, 449, 449, 452, 460, 486, 488, 488, 511, 539, 539, 548, 548, 609, 609, 719, 731, 736, 736, 908, 911, 911, 950, 950, 964, 968, 968, 981, 981, 987, 998, 998, 1022, 1026, 1026, 1060, 1090], "ζ = 1/2": [4, 39, 42, 48, 50, 52, 54, 63, 64, 65, 68, 68, 72, 75, 79, 84, 86, 91, 95, 98, 110, 118, 123, 126, 129, 153, 155, 157, 157, 162, 163, 163, 172, 176, 177, 191, 256, 258, 267, 270, 302, 308, 315, 322, 333, 338, 338, 346, 350, 357, 362, 394, 435, 436, 447, 448, 462, 467, 487, 487, 488, 507, 538, 544, 548, 549, 609, 609, 722, 724, 736, 741, 908, 913, 914, 950, 950, 964, 968, 970, 976, 978, 984, 999, 1004, 1015, 1020, 1030, 1067, 1093]}, "(0, 0, ζ)": {"ζ = 0": [0, 0, 0, 52, 52, 54, 65, 66, 68, 68, 68, 76, 76, 79, 79, 84, 84, 101, 101, 110, 111, 111, 111, 115, 133, 133, 150, 150, 156, 156, 171, 171, 179, 184, 201, 216, 267, 267, 268, 268, 307, 330, 334, 334, 335, 341, 341, 341, 341, 351, 351, 351, 427, 427, 430, 430, 449, 472, 484, 484, 487, 487, 533, 554, 556, 563, 613, 614, 725, 725, 727, 727, 914, 914, 917, 917, 950, 950, 967, 967, 975, 975, 997, 1012, 1012, 1013, 1013, 1028, 1100, 1121], "ζ = 1/4*": [21, 21, 38, 52, 52, 55, 63, 67, 67, 68, 68, 73, 73, 80, 80, 84, 84, 94, 103, 103, 105, 105, 114, 119, 140, 140, 147, 147, 157, 157, 170, 170, 178, 180, 209, 216, 268, 268, 268, 268, 307, 320, 334, 334, 337, 337, 344, 345, 345, 351, 351, 352, 427, 427, 429, 429, 451, 467, 484, 484, 486, 486, 538, 554, 555, 560, 613, 614, 725, 725, 726, 726, 914, 914, 916, 916, 950, 950, 968, 968, 974, 974, 1001, 1012, 1012, 1013, 1013, 1023, 1104, 1118], "ζ = 1/2": [41, 41, 41, 41, 57, 57, 66, 66, 68, 68, 68, 68, 73, 73, 82, 82, 82, 82, 104, 104, 104, 104, 116, 116, 143, 143, 143, 143, 164, 164, 164, 164, 179, 179, 215, 215, 268, 268, 268, 268, 310, 310, 335, 335, 335, 335, 349, 349, 349, 349, 350, 350, 428, 428, 428, 428, 458, 458, 485, 485, 485, 485, 549, 549, 556, 556, 614, 614, 726, 726, 726, 726, 915, 915, 915, 915, 950, 950, 971, 971, 971, 971, 1011, 1011, 1013, 1013, 1013, 1013, 1112, 1112]}}, "density_of_states": {"bin_width_cm-1": 100, "percent_of_modes": [21, 19, 5, 13, 10, 5, 2, 4, 0, 13, 7, 0]}, "mean_frequency_cm-1": 417, "mean_frequency_by_element_cm-1": {"Rb": 68, "Th": 127, "Si": 592, "O": 469}, "debye_temperature_of_the_mean_frequency_K": 801, "widest_gap_cm-1": 155, "branch_groups": [{"branches": 36, "range_cm-1": [0, 216], "kinetic_energy_percent": {"O": 41, "Rb": 33, "Th": 16}}, {"branches": 4, "range_cm-1": [256, 274], "kinetic_energy_percent": {"O": 82, "Si": 16}}, {"branches": 12, "range_cm-1": [302, 399], "kinetic_energy_percent": {"O": 93}}, {"branches": 6, "range_cm-1": [427, 472], "kinetic_energy_percent": {"O": 60, "Si": 39}}, {"branches": 4, "range_cm-1": [484, 511], "kinetic_energy_percent": {"O": 67, "Si": 31}}, {"branches": 4, "range_cm-1": [532, 563], "kinetic_energy_percent": {"O": 80, "Si": 19}}, {"branches": 2, "range_cm-1": [609, 614], "kinetic_energy_percent": {"O": 52, "Si": 47}}, {"branches": 4, "range_cm-1": [719, 753], "kinetic_energy_percent": {"Si": 59, "O": 41}}, {"branches": 16, "range_cm-1": [908, 1030], "kinetic_energy_percent": {"O": 70, "Si": 30}}, {"branches": 2, "range_cm-1": [1060, 1121], "kinetic_energy_percent": {"O": 64, "Si": 36}}], "zero_point_energy_meV_per_atom": 77.6, "vibrational_free_energy_meV_per_atom": {"50 K": 77, "100 K": 74, "200 K": 61, "298 K": 41, "600 K": -55, "1000 K": -234}, "vibrational_entropy_J_per_K_mol_atoms": {"50 K": 3.4, "100 K": 8.4, "200 K": 16.6, "298 K": 22.9, "600 K": 37.0, "1000 K": 48.7}, "isochoric_heat_capacity_J_per_K_mol_atoms": {"50 K": 5.3, "100 K": 9.3, "200 K": 14.4, "298 K": 17.6, "600 K": 22.1, "1000 K": 23.8}, "isochoric_specific_heat_at_298_K_J_per_g_K": 0.418, "mean_on_site_force_constant_N_per_m": {"Rb": 27, "Th": 345, "Si": 748, "O": 305}, "rms_displacement_along_one_axis_at_298_K_Å": null, "rms_displacement_along_one_axis_at_0_K_Å": null, "rms_displacement_by_axis_at_298_K_Å": null}, "ground_state": {"method": "r²SCAN", "program": "dft", "energy_above_hull_meV_per_atom": 0, "magnetic_order": "none"}, "notes_on_the_results": {"notes": ["The mode of 4 cm⁻¹ at M is within the calculation's noise of zero, and so might be imaginary.", "The optical frequencies at Γ are without the shift of the longitudinal modes, which takes none above the highest.", "The zone's boundary is listed only where a wave doubles the cell. The softest mode there has 49% of its kinetic energy on O and 42% on Th. O moves furthest.", "A mode at Γ or on the zone's boundary is too soft, beside the calculation's noise, to be sure of its frequency or that it's real, so the displacements are unsettled and may be far off, and the sums at 50 to 200 K are less sure than the rest."]}, "run_times": {"this_property": ["r²SCAN single point (30 atoms, 48 k-points): 27 s on 4 vCPUs (AMD EPYC).", "r²SCAN single point, 76 runs: from 18 s (30 atoms, 48 k-points) to 59 s (60 atoms, 24 k-points) on 16 vCPUs, summing to 46 min.", "r²SCAN DFPT permittivity and Born charges with their ground state (30 atoms, 48 k-points, further k-points of its own for the field's response): 28 s on 16 vCPUs (AMD EPYC).", "phonopy, phonon spectrum and thermal properties from given force constants (30 atoms): 7 s on 4 vCPUs (AMD EPYC).", "phonopy, phonon density of states from given force constants (30 atoms): 3 s on 4 vCPUs (AMD EPYC).", "phonopy, phonon dispersion from given force constants (30 atoms): 2 s on 4 vCPUs (AMD EPYC).", "Together these used 12 vCPU-hours."]}}